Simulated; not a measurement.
{"formula": "C40H28O2P2", "space_group": "P-1", "property": "refractive index and optical absorption", "method": {"name": "r²SCAN+rVV10 by independent particles, moved to HSE06's gap, without excitons, local fields, phonons or spin–orbit coupling", "program": "dft", "known_error": "In our tests on three crystals of molecules or rare-gas atoms the refractive index was 6 to 9% too high, partly because their relaxed cells are denser than the measured ones."}, "notes": ["Local fields, which are strong in a molecule or a molecular ion, would lower the index most along its bonds, and can halve the birefringence, though they hardly changed a carbonate's.", "The onsets rest on HSE06's gap, which is too narrow in such crystals, and leave out excitons, which lower a real edge and so take back much of that error, or reverse it. In our two tests, that gap lay 0.3 and 0.4 eV above the measured edge of absorption.", "Coordinates of k are in the reciprocal axes of the conventional cell.", "The remaining notes are on the crystal's structure and ground state.", "In a crystal of molecules, the gap in r²SCAN+rVV10 was typically 35 to 45% narrower than by G₀W₀ in our tests."], "caution": "Some of these results are doubtful; see the notes after them.", "values": {"refractive_index_at_long_wavelengths": 1.91, "electronic_permittivity": 3.66, "refractive_index_at_589_nm": 2.04, "refractive_index_at_589_nm_by_polarisation": {"at 53° from c": 1.83, "at 35° from b": 1.95, "at 42° from a": 2.32}, "birefringence_at_long_wavelengths": 0.31, "birefringence_at_589_nm": 0.494, "abbe_number": 6.4, "onset_of_direct_absorption_at_1_per_μm_eV": 2.99, "onset_above_band_gap_eV": 0.0, "onset_of_direct_absorption_at_10_per_μm_eV": 2.99, "direct_absorption_at_589_nm_per_μm": 0, "efficiency_of_an_ideal_solar_cell_0.5_μm_thick_by_direct_absorption_percent": 2.5}, "structure": {"cell": {"a": 9.011, "b": 9.281, "c": 9.926, "alpha": 66.85, "beta": 71.88, "gamma": 77.66}, "sites": [["C", "2i", 0.024, 0.2577, 0.4311], ["C", "2i", 0.0798, 0.4896, 0.4603], ["C", "2i", 0.095, 0.8723, 0.8828], ["C", "2i", 0.1286, 0.7229, 0.4928], ["C", "2i", 0.1344, 0.3616, 0.4058], ["C", "2i", 0.1737, 0.8048, 0.9971], ["C", "2i", 0.1854, 0.5965, 0.4365], ["C", "2i", 0.1794, 0.9118, 0.7317], ["C", "2i", 0.1884, 0.4517, 0.8823], ["C", "2i", 0.2194, 0.3462, 0.8065], ["C", "2i", 0.2304, 0.4063, 0.0179], ["C", "2i", 0.2892, 0.1941, 0.8674], ["C", "2i", 0.2945, 0.3429, 0.3292], ["C", "2i", 0.3015, 0.2546, 0.0791], ["C", "2i", 0.3284, 0.1479, 0.0041], ["C", "2i", 0.3431, 0.5731, 0.3617], ["C", "2i", 0.3368, 0.7777, 0.9606], ["C", "2i", 0.3419, 0.8848, 0.6947], ["C", "2i", 0.3961, 0.4483, 0.3094], ["C", "2i", 0.4219, 0.8186, 0.8092], ["H", "2i", 0.0319, 0.1056, 0.0885], ["H", "2i", 0.0652, 0.1596, 0.3909], ["H", "2i", 0.1083, 0.774, 0.115], ["H", "2i", 0.1197, 0.9659, 0.6415], ["H", "2i", 0.1325, 0.5696, 0.8358], ["H", "2i", 0.2096, 0.8054, 0.4714], ["H", "2i", 0.1884, 0.3819, 0.7], ["H", "2i", 0.2075, 0.4893, 0.0757], ["H", "2i", 0.312, 0.1118, 0.8087], ["H", "2i", 0.3782, 0.0282, 0.0547], ["H", "2i", 0.3973, 0.7261, 0.0503], ["H", "2i", 0.4047, 0.9176, 0.5761], ["H", "2i", 0.4238, 0.6539, 0.3451], ["H", "2i", 0.5188, 0.4334, 0.2513], ["P", "2i", 0.3667, 0.1876, 0.2503], ["O", "2i", 0.3184, 0.029, 0.3557]], "relaxed_in": "r²SCAN+rVV10", "starting_structure": "a measured one from the Crystallography Open Database"}, "ground_state": {"method": "r²SCAN+rVV10", "program": "dft", "energy_above_hull_meV_per_atom": 158, "magnetic_order": "none"}, "notes_on_the_results": {"notes": ["Every transition is moved up by 0.53 eV, which makes the least direct gap 2.99 eV, as in HSE06. That is also its band gap.", "The transition across r²SCAN+rVV10's least direct gap, at the zone-boundary point k = (0.5, 0.5, 0), is allowed: its Kane energy 2|p|²/m is 1.67 eV, as a mean over polarisations.", "Some polarisation reaches 1 per μm at 2.99 eV, but from 3.35 to 3.78 eV none does, and only at 4.22 eV do they all. The first polarisation lies at 35° from a and the last at 39° from c, 86° apart. In between, the strongest absorption falls back to 0.00 per μm, at 3.35 eV.", "Up to 10 eV, the mean ε₂, smoothed by 0.1 eV, has peaks of 5.2 at 3.1 eV, 2.9 at 4.0 eV and 5.9 at 5.8 eV.", "Sunlight (AM1.5G) offers 1.9 mA/cm² above the band gap of 2.99 eV, of which a film 500 nm thick on a mirror, with no reflection at its front, absorbs 1.0. With only the radiative loss of a perfect absorber with that gap, a film's efficiency would be 2.5%.", "A weaker band lies below the main absorption, and the onset at 1 per μm may be either's."]}, "run_times": {"this_property": ["HSE06 single point with band energies (72 atoms, 12 k-points, bands at 6 k-points): 42 s on 32 vCPUs (Intel Xeon).", "r²SCAN+rVV10 single point with independent-particle optics (72 atoms, 3×3×3 k-mesh, 279 bands, k·p interpolation between the k-points): 83 s on 16 vCPUs (Intel Xeon).", "r²SCAN+rVV10 single point with independent-particle optics (72 atoms, 3×3×3 k-mesh, 1 k-point for the optics, 93 empty bands): 56 s on 16 vCPUs (Intel Xeon).", "Together these used 59 vCPU-minutes."]}}